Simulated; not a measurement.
{"formula": "Nb3In", "space_group": "Pm-3n", "property": "plasma frequency and Fermi velocity", "method": {"name": "r²SCAN", "program": "The DFT code and BoltzTraP2 26.3.1", "known_error": "In our tests on 28 metals, its plasma frequencies missed the measured ones by 13% in the median and were mostly too high, most of all in the magnets Fe and FeSn, at 1.7 and 2.6 times the measured."}, "notes": ["BoltzTraP2 interpolated the bands from 344 irreducible k-points. The sums over the Fermi surface are at 300 K, without spin–orbit coupling. The plasma frequency is Drude's, unscreened. All electrons are taken to have one mean free path λ, which isn't calculated. Correlations that make electrons heavier are left out.", "The remaining notes are on the crystal's structure and ground state.", "A real form can lie above another if it is made at high pressure or temperature. DFT can also misrank two forms, as r²SCAN puts rutile above anatase, and hcp Co above bcc."], "values": {"plasma_frequency_eV": 4.09, "rms_fermi_velocity_1e5_m_per_s": 2.64, "resistivity_times_mean_free_path_1e-16_ohm_m2": 8.71}, "structure": {"cell": {"a": 5.306}, "sites": [["Nb", "6c", 0.25, 0, 0.5], ["In", "2a", 0, 0, 0]], "relaxed_in": "r²SCAN", "starting_structure": "a measured one from the Crystallography Open Database"}, "ground_state": {"method": "r²SCAN", "program": "dft", "energy_above_hull_meV_per_atom": 33, "magnetic_order": "none"}, "notes_on_the_results": {"notes": ["The remaining notes are on the crystal's structure and ground state.", "The crystal lies 33 meV per atom above another structure of this formula, one from Alexandria in space group P4/mmm."]}, "run_times": {"this_property": ["r²SCAN single point with band energies, 3 runs (8 atoms, 500 k-points): from 5 s (bands at 28 k-points) to 11 s (bands at 140 k-points) on 4 vCPUs (AMD EPYC), summing to 22 s.", "r²SCAN single point with band energies, 4 runs (8 atoms, 500 k-points): from 6 s to 15 s (both of those: bands at 320 k-points) on 16 vCPUs (AMD EPYC), summing to 39 s.", "BoltzTraP2, band interpolation and Boltzmann transport, 4 runs (8 atoms): from 4 s (9 bands, 28 irreducible k-points) to 6 s (10 bands, 344 irreducible k-points) on 4 vCPUs (AMD EPYC), summing to 20 s.", "Together these used 13 vCPU-minutes."]}}